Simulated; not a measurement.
{"material": "amorphous Zn₄₀Sn₂₃Al₂₁In₁₆ oxide", "nominal_atomic_percent": {"Al": 8.7, "In": 6.63, "O": 58.59, "Sn": 9.52, "Zn": 16.56}, "how_its_cells_were_made": "The learned potential PET-MAD-S 1.6 cooled 6 melts of about 102 atoms (starting temperature 3200 to 4000 K) at 71 to 88 K/ps, with its pressure corrected to DFT's, to 45% of their starting temperature, and then to 300 K in a few ps. VASP, in r²SCAN+rVV10 without spin, then relaxed each glass's atoms and volume at 0 K. Springs kept the hot anions from pairing. So fast a quench leaves more disorder than a real glass has, and the composition may really crystallise or unmix.", "cell": "Number 1 of 6. One cell's values scatter about the glass's.", "atoms_in_the_cell": {"Al": 9, "In": 7, "O": 61, "Sn": 10, "Zn": 17}, "structure": {"method": "A learned potential's quench, last relaxed in r²SCAN+rVV10 by our DFT code.", "cubic_cell_side_angstrom": 10.79, "positions_angstrom": {"Al": [[10.01, 5.02, 4.63], [1.13, 4.85, 0.07], [6.95, 0.15, 9.55], [2.82, 1.31, 6.57], [4.2, 9.78, 0.52], [3.51, 2.0, 4.0], [7.86, 4.19, 6.5], [5.42, 4.39, 2.8], [6.66, 2.62, 0.63]], "In": [[4.19, 7.65, 8.98], [3.79, 2.63, 0.85], [2.39, 4.91, 2.88], [9.31, 4.54, 9.32], [9.48, 1.52, 7.67], [1.48, 2.42, 8.97], [4.62, 4.25, 5.85]], "O": [[8.36, 8.52, 10.39], [5.53, 5.77, 4.16], [9.5, 5.94, 3.16], [0.69, 4.06, 3.93], [9.41, 5.88, 0.19], [10.56, 0.93, 1.23], [5.88, 9.6, 9.92], [9.09, 2.97, 2.86], [1.2, 0.33, 9.64], [8.07, 3.04, 7.93], [3.52, 5.67, 9.1], [4.16, 0.74, 0.21], [10.38, 1.01, 3.91], [0.7, 1.3, 7.02], [4.23, 0.48, 3.47], [0.36, 8.68, 9.88], [6.02, 1.08, 8.34], [7.09, 4.94, 2.43], [5.3, 7.77, 7.24], [2.98, 10.33, 6.86], [10.37, 9.1, 1.81], [7.03, 2.85, 5.37], [4.01, 3.75, 3.88], [8.16, 3.51, 0.21], [7.62, 7.49, 1.87], [8.61, 0.02, 8.89], [4.37, 8.81, 4.39], [1.2, 9.41, 4.5], [5.48, 3.34, 10.28], [2.07, 1.63, 4.97], [2.55, 6.89, 3.53], [8.48, 5.57, 7.76], [1.58, 3.82, 7.26], [3.34, 9.52, 9.5], [7.32, 8.47, 4.37], [4.2, 4.89, 1.56], [3.21, 5.71, 6.06], [6.13, 4.6, 7.18], [5.68, 2.73, 2.07], [8.25, 8.22, 7.34], [5.63, 9.54, 1.73], [8.84, 0.47, 5.96], [2.38, 2.41, 2.47], [10.73, 9.44, 7.3], [0.58, 5.34, 9.23], [2.26, 3.51, 10.55], [4.33, 7.87, 0.44], [9.58, 3.48, 5.64], [0.11, 6.25, 5.65], [8.23, 5.58, 5.27], [2.22, 7.67, 7.75], [10.23, 2.6, 9.36], [6.14, 6.57, 9.83], [3.28, 1.91, 8.16], [7.69, 0.34, 3.33], [7.37, 1.09, 0.17], [2.55, 9.56, 1.5], [0.04, 3.85, 1.16], [1.65, 6.03, 1.21], [6.09, 10.45, 5.68], [4.32, 2.1, 5.79]], "Sn": [[8.95, 4.66, 1.68], [5.92, 10.01, 3.64], [6.49, 8.09, 0.37], [9.42, 8.98, 8.8], [2.03, 5.67, 7.75], [0.83, 10.07, 0.55], [1.69, 9.54, 8.3], [7.39, 6.58, 3.67], [0.35, 2.41, 2.59], [8.53, 1.86, 4.46]], "Zn": [[7.8, 9.54, 5.98], [2.82, 9.88, 3.65], [4.21, 0.54, 9.06], [9.34, 6.85, 6.56], [6.18, 3.11, 8.54], [4.58, 9.3, 6.34], [9.49, 7.61, 1.0], [2.82, 7.48, 1.62], [6.74, 6.61, 7.9], [1.13, 7.57, 4.71], [9.35, 10.41, 2.67], [4.79, 5.23, 10.5], [0.31, 10.74, 5.54], [9.25, 1.73, 0.02], [6.05, 1.42, 6.38], [4.09, 6.97, 4.82], [0.8, 3.01, 5.73]]}}, "density": {"method": "The volume that VASP's r²SCAN+rVV10 gave after the learned potential's quench.", "known_error": "It was 4% from the measured density (root mean square) in 45 oxide glasses and dense films.", "g_per_cm3": 5.71}, "thermal_conductivity": {"method": "Calculated by the harmonic theory of Allen and Feldman, in r²SCAN+rVV10 without spin, by our plane-wave PAW DFT code. That relaxed the cell's atoms again at its volume, to 0.003 eV/Å, and found its force constants by perturbation theory, at 500 eV and Γ. They were interpolated to 4×4×4 wavevectors, with the long-ranged forces of the Born charges. A mode's diffusivity sums its couplings to the others by the heat flux, and we gave that sum's delta function a Gaussian's standard deviation of 1.1 meV, which is four spacings of the lower half of the modes. The modes have Bose–Einstein statistics, and the structure is frozen at every temperature. Anharmonicity, the long free paths of sound waves, any electrons' heat and a film's interfaces are left out.", "known_error": "It usually reads low, and it failed its check on films. For about 55 bulk oxide glasses at room temperature, it gave a median 0.8 of the measured value, and 0.65 to 1.1 for eight in ten. About a quarter of those were measured as diffusivities, which we multiplied by our own heat capacities. For 19 oxide and nitride films the median was 0.8 too, but that range was 0.5 to 1.6, and it predicted the changes between one laboratory's films no better than assuming none. In–Zn and In–Ga–Zn oxides read 0.45 to 0.75, and no oxide of Hf or Zr could be checked. Other temperatures are nearly unchecked, and the cold values can be much lower still, as Si₃N₄'s was at 100 K.", "at_300_k_w_per_m_k": 0.78, "along_x_y_and_z_at_300_k_w_per_m_k": [0.771, 0.79, 0.779], "by_temperature_w_per_m_k": {"100 K": 0.426, "150 K": 0.563, "200 K": 0.661, "250 K": 0.731, "300 K": 0.78, "400 K": 0.842, "500 K": 0.876, "600 K": 0.896}}, "dielectric_response": {"method": "Perturbation theory in r²SCAN+rVV10 by our DFT code, on a shifted 2×2×2 mesh, with the ions' part from the harmonic modes at Γ. One soft mode can dominate that part in a cell.", "known_error": "These weren't themselves checked against measurements. In 356 oxide cells both constants were a median 2% above those of a method in VASP, whose static constant erred by about 25% against measured oxides. That one was 1.6 to 1.8 times too high for five of nine films with much La or Zr, and only 0.4 to 0.6 of the four highest measured constants, those of Nb₂O₅, SrTa₂O₆, LaLuO₃ and a bismuth borate.", "electronic_dielectric_constant": 3.93, "static_dielectric_constant": 14.3, "mean_born_charges_e": {"Al": 2.87, "In": 3.22, "O": -2.04, "Sn": 3.94, "Zn": 2.14}}, "run_times": ["r²SCAN+rVV10 relaxation, perturbation theory with a field and Allen–Feldman sums in our DFT code (104 atoms): 605 s on 16 vCPUs (AMD EPYC)."]}